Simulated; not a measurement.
{"formula": "La3Zn2Ga4", "space_group": "C2/m", "property": "electric field gradients and quadrupole couplings", "method": {"name": "r²SCAN", "program": "dft", "known_error": "In our tests on 74 crystals, 83 quadrupole couplings of various elements lay typically 10% from the measured ones, and within 25% four times in five, though small ones can be far off."}, "notes": ["The gradients are for atoms at rest. Vzz is the tensor's principal value of largest size. A coupling is the size of eQVzz/h, for the isotope's tabulated quadrupole moment Q (Stone, IAEA, INDC(NDS)-0833, 2021). A site's number counts its element's sites in the structure's order."], "caution": "Some of these results are doubtful; see the notes after them.", "values": {"sites": {"La1": {"Vzz_1e21_V_per_m2": 5.7, "asymmetry": 0.93, "isotope": "139La", "quadrupole_coupling_size_MHz": 28.4, "highest_NQR_line_MHz": 5.52}, "La2": {"Vzz_1e21_V_per_m2": -2.79, "asymmetry": 0.15, "isotope": "139La", "quadrupole_coupling_size_MHz": 13.9, "highest_NQR_line_MHz": 2.97}, "Zn": {"Vzz_1e21_V_per_m2": 7.79, "asymmetry": 0.02, "isotope": "67Zn", "quadrupole_coupling_size_MHz": 23.0, "highest_NQR_line_MHz": 6.89}, "Ga1": {"Vzz_1e21_V_per_m2": -1.47, "asymmetry": 0.38, "Vzz_axis": "along b", "isotope": "69Ga", "quadrupole_coupling_size_MHz": 6.1, "highest_NQR_line_MHz": 3.12}, "Ga2": {"Vzz_1e21_V_per_m2": -1.3, "asymmetry": 0.83, "Vzz_axis": "along c", "isotope": "69Ga", "quadrupole_coupling_size_MHz": 5.39, "highest_NQR_line_MHz": 2.99}}}, "structure": {"cell": {"a": 11.472, "b": 4.391, "c": 8.713, "beta": 102.39}, "sites": [["La", "2a", 0, 0, 0], ["La", "4i", 0.3351, 0, 0.3323], ["Zn", "4i", 0.3872, 0, 0.7184], ["Ga", "4i", 0.0666, 0, 0.4009], ["Ga", "4i", 0.2926, 0, 0.958]], "relaxed_in": "r²SCAN", "starting_structure": "a calculated one from the Alexandria database"}, "ground_state": {"method": "r²SCAN", "program": "dft", "energy_above_hull_meV_per_atom": 29, "magnetic_order": "none"}, "notes_on_the_results": {"notes": ["By Löwdin's projections, Ga1's p orbital along the axis of Vzz holds 0.98 electrons, and the two across it 0.89 each on average; Ga2's p orbital along the axis of Vzz holds 0.93 electrons, and the two across it 0.82 each on average. These counts move charge from anions to cations, so they compare only between sites with like neighbours, and to about 0.03 electron. In our tests an imbalance of under 0.2 electron followed the gradient poorly.", "At La1, La2 and Zn, a coarser mesh of k-points may change the gradient by up to a quarter, or by 0.04 × 10²¹ V/m² where it is small.", "Where the asymmetry is near 1, Vzz's sign and axis say little."]}, "run_times": {"this_property": ["r²SCAN single point with electric field gradients, 2 runs (9 atoms): 22 s (960 k-points) and 40 s (1,920 k-points) on 16 vCPUs (AMD EPYC).", "r²SCAN single point (9 atoms, 480 k-points): 23 s on 16 vCPUs (AMD EPYC).", "Together these used 23 vCPU-minutes."]}}